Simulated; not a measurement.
{"title": "HF replacing OH on (*O)₃Si(OH), on α-quartz SiO₂(10-10) with 7.6 vicinal silanols per nm²", "sort": "exchange of an end group", "process": "chemical etching, by neutral molecules or atoms in a vacuum, with no ions, light or solvent", "equation": "(*O)₃Si(OH) + HF(g) → (*O)₃SiF + H₂O(g)", "notation": "A star marks an atom that is bound to the rest of the solid, a dot a dangling bond, and (g) one molecule or atom in the gas.", "surface": "α-quartz SiO₂(10-10) with 7.6 vicinal silanols per nm².", "molecules": ["HF, hydrogen fluoride"], "series": [{"series": "A molecule breaks one of a surface atom's bonds (the proton's relay: none; the surface: α-quartz SiO₂(10-10) with 7.6 vicinal silanols per nm²; the site: 1; the bond: to OH; the atom's end groups: (OH); the atom's bonds to the solid: 3)", "what_changes": "the etchant", "here": "HF"}, {"series": "A molecule breaks one of a surface atom's bonds (the etchant: HF; the surface: α-quartz SiO₂(10-10) with 7.6 vicinal silanols per nm²; the site: 1; the bond: to OH; the atom's end groups: (OH); the atom's bonds to the solid: 3)", "what_changes": "the proton's relay", "here": "none"}, {"series": "A molecule breaks one of a surface atom's bonds (the etchant: HF; the proton's relay: none; the atom's end groups: (OH); the atom's bonds to the solid: 3; the kind of bond: an end group's)", "what_changes": "the surface and its site", "here": "α-quartz SiO₂(10-10) with 7.6 vicinal silanols per nm²; site 1; (*O)₃Si(OH); bond to OH"}], "method": {"slab": "The slab was cut from the bulk crystal, with six planes of Si. Its lowest layers are held at the bulk's places, and their cut bonds are capped with OH. Its top was annealed with the learned potential PET-MAD-S 1.6, and r²SCAN+rVV10 then chose among several forms. For this record DFT relaxed all but the 50 held atoms of the slab's 120 (Si₃₀H₂₀O₇₀), in a periodic cell of 11.12 by 11.80 Å at 85° (1.31 nm²) that is 25 Å high. The cell's sides and the held atoms' places were set beforehand, with our DFT code, another plane-wave PAW code.", "dft": "Plane-wave PAW DFT in VASP 6.6.1, with a cutoff of 500 eV, the Γ point alone, Gaussian smearing of 0.01 eV and a dipole correction. Each gas is one molecule in a box, at the same cutoff. The PAW datasets are VASP's F_GW_new, H_GW, O_GW_new and Si, whose projectors are applied in real space on slabs. Structures were converged on r²SCAN+rVV10's own forces, to 0.03 eV/Å unless a doubt says otherwise, by our optimiser, in which a learned potential only chooses the next point. A few later relaxations took BFGS steps instead. Each energy is then a single point from a fresh start, with its total moment held at a whole number. Where a closed shell on a slab had orbitals that polarise easily, or a narrow gap, a start with opposed moments was tried too, and a triplet if that won, if the gap was narrow or, in r²SCAN+rVV10, if one atom had filled and empty levels close together. A molecule with a small gap was tried at other total moments. Other methods began from r²SCAN+rVV10's moments, and on a slab kept an open shell's total. The lowest state is given, and that search can miss a lower one. The values in HSE06-D3(BJ), rev-vdW-DF2 and RPBE are such single points on r²SCAN+rVV10's structures, and not those methods' own minima or saddles. RPBE has no dispersion term, so can put a state that dispersion binds, as it does a large adsorbed molecule, far too high. Short launches in RPBE start each run, seed its spins, and print the charges of r²SCAN+rVV10's orbitals, which they then hold still. Their energies and forces, of which VASP can warn, aren't used. HSE06's exact exchange is on VASP's coarser grid (PRECFOCK = Fast), which by an estimate puts about 1% of such cases off by 0.02 to 0.05 eV, or over 10% of a small value.", "search": "Paths were searched with the potential PET-MAD (PET-MAD-S 1.6, learned from r²SCAN without spin), with D3(BJ) added. From 1 choice of reacting atoms it relaxed 152 poses with the bonds half made, tried to climb from 2 of them to saddles, and drove the bonds from 16 other starts, and found 18 paths, repeats included. 4 of the lowest paths were then tried in DFT. The record gives one that runs downhill from the gas if there is one, and otherwise the lowest, preferring those without side reactions. Each saddle has a negative curvature in DFT, and was followed down on both sides. A lower path, or another reaction altogether, may exist. Any barrier between the gas and the path's start wasn't searched for in DFT. Beside those counts, a second search from 22 new starts, with another learned potential, offered DFT two further paths. The path that is given came from it. The lowest product was also sought by a second search, from new starts.", "clusters": "A value “on a cluster” is the slab's in HSE06-D3(BJ), plus the named method's less HSE06-D3(BJ)'s on H5FO4Si, which is cut from each structure around the reacting atoms, with H on its 3 cut bonds. A gas is its own cluster. Those runs are PySCF's, all-electron and scalar-relativistic (X2C), with density fitting and no counterpoise correction. The functionals are in x2c-TZVPPall with added diffuse functions, and the VV10 and rVV10 terms are evaluated on densities that were converged without them. CCSD(T) is on restricted Hartree–Fock orbitals in x2c-TZVPPall, with a frozen core, and without the empty natural orbitals that MP2 and HSE06 hardly fill. MP2 adds those orbitals and the step to x2c-QZVPPall with diffuse functions, without extrapolating. Whatever the cluster leaves out, such as most of a molecule's binding by dispersion, stays the hybrid's. As a test of the cut, the change from r²SCAN+rVV10 to HSE06-D3(BJ) in the barrier differs by 0.01 eV between cluster and slab, or 1% of that value. In six steps of deposition, ωB97M-V's values on a cluster lay a mean 0.07 eV (6%) from its values on the whole slab in our DFT code, mostly binding more, and 0.19 eV (25%) for one adsorption.", "zero_point_terms": "They are harmonic, from the vibrations of 8 atoms at and around the reacting bonds, with all the others held. DFT's are from central differences of 0.03 Å, which soften the turning of an X–H, so that a free H₂'s or HF's reads up to about 200i cm⁻¹. "}, "known_errors": ["Where 17 saddles from the same search were set against experiments, mostly for small molecules on silicon and metals, r²SCAN+rVV10's energy from the gas was off by 0.38 eV on average (70% of their mean size), and too low in 16. Against seven measured activation energies of eliminations from silanes, halodisilanes and germanes in the gas, r²SCAN+rVV10 with zero-point terms was off by 0.18 eV on average (8%), and missed our mark on the changes between like reactions (0.28 eV off, or about 100% of their mean size). On those molecules ωB97M-V (7%) and CCSD(T) (5%) met our marks. The highest step of one atom's removal didn't predict the measured activation energies of eight whole etches of Si and SiO₂, and missed our mark. Three of those, all by halogens or their atoms, had a stage for which no path to a stable product was found, and the other five were off by 0.8 eV on average (about 80%). These checks, and any counts of repeated searches, are from calculations in our DFT code, another code. The quickest 26 of 28 steps that were searched afresh in both codes had the same sort of outcome, though in one a search found only a part of the path. Their r²SCAN+rVV10 barriers and other energies differed by a mean 0.018 eV (under 2%), and by at most 0.05 eV but for two reaction energies (0.13 and 0.28 eV), whose searches probably found different products. The other 2 weren't compared.", "In a random 44 steps with a whole barrier, a harder search from another seed moved that by a mean 0.04 eV (3%), and lowered no highest saddle by over 0.05 eV, but in two it found only a barrier 0.3 or 0.5 eV (5 or 48%) higher. Of eight with a partial or stray path, it lowered one by 1.05 eV (75% of those barriers' mean). Of 11 with no barrier, it gave a saddle in one. ", "Energies are electronic ones, extrapolated to no smearing, with no zero-point, thermal or entropy terms and no spin–orbit coupling. They hold for this slab and coverage, and the slab's size wasn't varied for this case."], "reacting_bonds": {"mechanism_searched": "The reacting Si atom gains F, and the O atom from which it parts gains H.", "site_and_mechanism": "directly", "bonds_to_form": ["Si71–F121", "O111–H122"], "bonds_to_break": ["F121–H122", "Si71–O111"]}, "outcome": "Two saddles were found on the path.", "values": [{"quantity": "barrier", "definition": "The energy of saddle 1 less that of the adsorbed complex. It's the path's largest rise from a minimum to a later saddle. The path itself starts 0.25 eV above the latter, and no barrier between those two was calculated.", "eV": {"r²SCAN+rVV10": 1.21, "CCSD(T) on a cluster": 1.41, "HSE06-D3(BJ)": 1.34, "rev-vdW-DF2": 1.19, "RPBE": 1.43, "ωB97M-V on a cluster": 1.29}, "agreement": "The slab's 3 methods with dispersion span 0.15 eV, or 12% of r²SCAN+rVV10's value.", "zero_point_term_to_add_eV": {"r²SCAN+rVV10": -0.06}}, {"quantity": "saddle's energy from the gas", "definition": "The energy of saddle 1 less that of the reactants apart. It's negative where the saddle lies below the gas's level.", "eV": {"r²SCAN+rVV10": 0.52, "CCSD(T) on a cluster": 0.83, "HSE06-D3(BJ)": 0.69, "rev-vdW-DF2": 0.56, "RPBE": 1.11, "ωB97M-V on a cluster": 0.68}, "agreement": "The slab's 3 methods with dispersion agree on the sign, and span 0.17 eV, or 33% of r²SCAN+rVV10's value. RPBE, without dispersion, has the same sign as r²SCAN+rVV10.", "zero_point_term_to_add_eV": {"r²SCAN+rVV10": 0.03}}, {"quantity": "reverse barrier", "definition": "The energy of saddle 1 less that of the path's end. It's the largest such rise on the way back from the path's end.", "eV": {"r²SCAN+rVV10": 1.35, "CCSD(T) on a cluster": 1.56, "HSE06-D3(BJ)": 1.4, "rev-vdW-DF2": 1.25, "RPBE": 1.51, "ωB97M-V on a cluster": 1.41}, "agreement": "The slab's 3 methods with dispersion span 0.15 eV, or 11% of r²SCAN+rVV10's value.", "zero_point_term_to_add_eV": {"r²SCAN+rVV10": -0.08}}, {"quantity": "adsorption energy", "definition": "The energy of the adsorbed complex less that of the reactants apart. It's negative where the gas binds, before it reacts. Only places near the reacting sites were searched.", "eV": {"r²SCAN+rVV10": -0.68, "CCSD(T) on a cluster": -0.58, "HSE06-D3(BJ)": -0.64, "rev-vdW-DF2": -0.63, "RPBE": -0.32, "ωB97M-V on a cluster": -0.61}, "agreement": "The slab's 3 methods with dispersion agree on the sign, and span 0.05 eV, or 7% of r²SCAN+rVV10's value. RPBE, without dispersion, has the same sign as r²SCAN+rVV10.", "zero_point_term_to_add_eV": {"r²SCAN+rVV10": 0.09}}, {"quantity": "reaction energy", "definition": "The energy of the products apart less that of the reactants apart. It's negative where the step releases energy. The surface after was relaxed from this path's end, and may not be in its lowest form.", "eV": {"r²SCAN+rVV10": 0.03, "CCSD(T) on a cluster": 0.03, "HSE06-D3(BJ)": 0.06, "rev-vdW-DF2": 0.08, "RPBE": -0.05, "ωB97M-V on a cluster": 0.05}, "agreement": "The slab's 3 methods with dispersion agree on the sign, and span 0.05 eV.", "zero_point_term_to_add_eV": {"r²SCAN+rVV10": 0.0}}, {"quantity": "reaction energy to the lowest product found", "definition": "The same equation's energy, to the lowest product found, which was built from another halogen's product of this step, and relaxed by DFT. No path to that product was calculated. This case's series take this value. Its route or site: directly. In it Si71 is bonded to F121, O77, O56 and O65; F121 is bonded to Si71.", "eV": {"r²SCAN+rVV10": -0.13, "HSE06-D3(BJ)": -0.1, "rev-vdW-DF2": -0.06, "RPBE": -0.16}, "agreement": "The slab's 3 methods with dispersion agree on the sign, and span 0.07 eV, or 54% of r²SCAN+rVV10's value. RPBE, without dispersion, has the same sign as r²SCAN+rVV10."}, {"quantity": "reaction energy before anything leaves", "definition": "The energy of the path's end less that of the reactants apart.", "eV": {"r²SCAN+rVV10": -0.82, "CCSD(T) on a cluster": -0.74, "HSE06-D3(BJ)": -0.71, "rev-vdW-DF2": -0.69, "RPBE": -0.4, "ωB97M-V on a cluster": -0.73}, "agreement": "The slab's 3 methods with dispersion agree on the sign, and span 0.13 eV, or 16% of r²SCAN+rVV10's value. RPBE, without dispersion, has the same sign as r²SCAN+rVV10.", "zero_point_term_to_add_eV": {"r²SCAN+rVV10": 0.11}}, {"quantity": "desorption energy of what leaves", "definition": "The energy of the products apart less that of the path's end. It includes the surface's relaxation afterwards, and no barrier to it was searched for. In r²SCAN+rVV10 its surface after the step lies 0.16 eV above the lowest product found, so a better way to the gas may need up to that much less.", "eV": {"r²SCAN+rVV10": 0.85, "CCSD(T) on a cluster": 0.77, "HSE06-D3(BJ)": 0.77, "rev-vdW-DF2": 0.77, "RPBE": 0.36, "ωB97M-V on a cluster": 0.77}, "agreement": "The slab's 3 methods with dispersion agree on the sign, and span 0.08 eV, or 9% of r²SCAN+rVV10's value. RPBE, without dispersion, has the same sign as r²SCAN+rVV10.", "zero_point_term_to_add_eV": {"r²SCAN+rVV10": -0.11}}], "rate_constants": {"about": "log₁₀ of rates in s⁻¹ over one saddle at one site, by harmonic transition-state theory. Each takes its method's energies, and r²SCAN+rVV10's quantum vibrations of the atoms that the zero-point terms cover, with those under 50 cm⁻¹ raised to that. The spread is that of the methods with dispersion. It isn't the whole error, since tunnelling, other paths, anharmonic motion and the other atoms' entropy are left out. None is given where a barrier is too low for the theory, or from a molecule that the method binds by under 3kT. They haven't been checked against measurements, and aren't rates of growth or etching.", "tables": [{"of": "From the gas over saddle 1. It's for a free site and an ideal gas at 1 Torr, and holds while adsorbed molecules mostly desorb again. None is given where they would mostly fill the site.", "rates": [{"celsius": 25, "log10_per_second": {"r²SCAN+rVV10": null, "CCSD(T) on a cluster": -11.6, "HSE06-D3(BJ)": -9.3, "rev-vdW-DF2": -7.2, "RPBE": -16.4, "ωB97M-V on a cluster": -9.2}}, {"celsius": 250, "log10_per_second": {"r²SCAN+rVV10": -2.8, "CCSD(T) on a cluster": -5.7, "HSE06-D3(BJ)": -4.4, "rev-vdW-DF2": -3.2, "RPBE": -8.4, "ωB97M-V on a cluster": -4.3}, "spread_in_decades": 2.9}, {"celsius": 600, "log10_per_second": {"r²SCAN+rVV10": -0.8, "CCSD(T) on a cluster": -2.5, "HSE06-D3(BJ)": -1.8, "rev-vdW-DF2": -1.0, "RPBE": -4.2, "ωB97M-V on a cluster": -1.7}, "spread_in_decades": 1.7}]}, {"of": "From the adsorbed complex over saddle 1. The molecule can desorb instead, so this doesn't rank gases by how readily they react.", "rates": [{"celsius": 25, "log10_per_second": {"r²SCAN+rVV10": -7.0, "CCSD(T) on a cluster": -10.5, "HSE06-D3(BJ)": -9.2, "rev-vdW-DF2": -6.8, "RPBE": -10.8, "ωB97M-V on a cluster": -8.5}, "spread_in_decades": 3.7}, {"celsius": 250, "log10_per_second": {"r²SCAN+rVV10": 1.3, "CCSD(T) on a cluster": -0.7, "HSE06-D3(BJ)": 0.1, "rev-vdW-DF2": 1.4, "RPBE": -0.9, "ωB97M-V on a cluster": 0.5}, "spread_in_decades": 2.1}, {"celsius": 600, "log10_per_second": {"r²SCAN+rVV10": 5.8, "CCSD(T) on a cluster": 4.6, "HSE06-D3(BJ)": 5.0, "rev-vdW-DF2": 5.8, "RPBE": 4.4, "ωB97M-V on a cluster": 5.3}, "spread_in_decades": 1.2}]}, {"of": "Backwards from the path's end over saddle 1. The molecule can desorb instead, so this doesn't rank gases by how readily they react.", "rates": [{"celsius": 25, "log10_per_second": {"r²SCAN+rVV10": -9.2, "CCSD(T) on a cluster": -12.9, "HSE06-D3(BJ)": -10.2, "rev-vdW-DF2": -7.6, "RPBE": -12.0, "ωB97M-V on a cluster": -10.3}, "spread_in_decades": 5.3}, {"celsius": 250, "log10_per_second": {"r²SCAN+rVV10": -0.2, "CCSD(T) on a cluster": -2.3, "HSE06-D3(BJ)": -0.7, "rev-vdW-DF2": 0.8, "RPBE": -1.8, "ωB97M-V on a cluster": -0.8}, "spread_in_decades": 3.1}, {"celsius": 600, "log10_per_second": {"r²SCAN+rVV10": 4.5, "CCSD(T) on a cluster": 3.3, "HSE06-D3(BJ)": 4.2, "rev-vdW-DF2": 5.1, "RPBE": 3.6, "ωB97M-V on a cluster": 4.2}, "spread_in_decades": 1.8}]}]}, "states": {"about": "All of these are r²SCAN+rVV10's, unless a key names another method. An atom's number is its place in the cell, and a bonded neighbour is any atom within about 1.3 times the sum of the covalent radii, which at a saddle can be a mere contact. Energies count from the surface before the step, with any arriving gas far away. An imaginary wavenumber is from DFT's curvature along a direction that the optimiser's model gave, so its size is roughly a lower limit. Stiff vibrations are the harmonic ones above 1300 cm⁻¹, of the atoms around the reacting bonds alone. A slab's gap and edges are those of the whole thin slab at its k-points, surface states and underside included, so they aren't the material's own. Where a molecule has no bound empty level, its LUMO is a state of its box. The dipole is the whole cell's, and is positive where its positive end is on top. Bader's charges are from VASP's smooth valence density, in basins that critic2 found, and in tests lay up to 0.23 e from those of our DFT code (about 6% of Si's, and 10% of H's). ", "in_order": [{"state": "the surface before the step", "is": "a minimum", "lengths_Å": {"Si71–O111": 1.61}, "stiff_vibrations_per_cm": [3405], "bonded_neighbours_Å": {"Si71": "O77 1.61, O111 1.61, O56 1.62, O65 1.63", "O111": "H116 0.98, Si71 1.61"}, "bader_charges_e": {"Si71": 3.24, "O111": -1.51}, "gap_eV": {"r²SCAN+rVV10": 6.44, "HSE06-D3(BJ)": 7.54}, "band_edges_from_the_vacuum_eV": {"r²SCAN+rVV10": {"highest_filled": -8.5, "lowest_empty": -2.06}, "HSE06-D3(BJ)": {"highest_filled": -9.41, "lowest_empty": -1.87}}, "dipole_e_Å": -0.24}, {"state": "the arriving gas", "is": "a molecule of HF", "lengths_Å": {"F121–H122": 0.92}, "stiff_vibrations_per_cm": [4055], "bonded_neighbours_Å": {"F121": "H122 0.92", "H122": "F121 0.92"}, "bader_charges_e": {"F121": -0.77, "H122": 0.77}, "homo_lumo_gap_eV": {"r²SCAN+rVV10": 9.72, "HSE06-D3(BJ)": 10.73}}, {"state": "the adsorbed complex", "is": "a minimum off the path, the lowest that was found with the gas whole, which may lie at another site", "energy_eV": -0.68, "lengths_Å": {"F121–H122": 0.98, "H122–O111": 1.5, "F121–H108": 1.59}, "stiff_vibrations_per_cm": [2938, 3189], "bonded_neighbours_Å": {"H108": "O103 0.99", "O111": "H116 0.99, Si71 1.63", "F121": "H122 0.98", "H122": "F121 0.98"}, "bader_charges_e": {"H108": 0.7, "O111": -1.49, "F121": -0.81, "H122": 0.78, "sum over the atoms from the gas": -0.03}, "gap_eV": {"r²SCAN+rVV10": 6.42, "HSE06-D3(BJ)": 7.52}, "dipole_e_Å": -0.37}, {"state": "the path's start", "is": "a minimum", "energy_eV": -0.44, "lengths_Å": {"Si71–F121": 3.14, "O111–H122": 1.74, "F121–H122": 0.95, "Si71–O111": 1.64}}, {"state": "saddle 1", "is": "a saddle", "energy_eV": 0.52, "lengths_Å": {"Si71–F121": 2.09, "O111–H122": 1.07, "F121–H122": 1.36, "Si71–O111": 1.73}, "angles_deg": {"H122–F121–Si71": 69, "O111–Si71–F121": 70, "F121–H122–O111": 130, "Si71–O111–H122": 91}, "imaginary_wavenumber_per_cm": 467, "stiff_vibrations_per_cm": [1408, 2367, 2569], "bonded_neighbours_Å": {"Si71": "O77 1.61, O65 1.62, O56 1.65, O111 1.73, F121 2.09", "O111": "H116 1.03, H122 1.07, Si71 1.73", "F121": "Si71 2.09", "H122": "O111 1.07"}, "bader_charges_e": {"Si71": 3.25, "O111": -1.46, "F121": -0.82, "H122": 0.7}, "gap_eV": {"r²SCAN+rVV10": 6.31, "HSE06-D3(BJ)": 7.43}, "dipole_e_Å": -0.1}, {"state": "intermediate 1", "is": "a minimum", "energy_eV": 0.25, "lengths_Å": {"Si71–F121": 1.73, "O111–H122": 0.97, "F121–H122": 1.94, "Si71–O111": 1.82}}, {"state": "saddle 2", "is": "a saddle", "energy_eV": 0.28, "lengths_Å": {"Si71–F121": 1.69, "O111–H122": 0.97, "F121–H122": 1.93, "Si71–O111": 1.94}, "angles_deg": {"H122–F121–Si71": 81, "O111–Si71–F121": 77, "F121–H122–O111": 98, "Si71–O111–H122": 103}, "stiff_vibrations_per_cm": [1657, 2693, 3668], "bonded_neighbours_Å": {"Si71": "O77 1.62, O65 1.66, O56 1.68, O111 1.94, F121 1.69", "O111": "H122 0.97, H116 1.03, Si71 1.94", "F121": "Si71 1.69", "H122": "O111 0.97"}, "bader_charges_e": {"Si71": 3.26, "O111": -1.39, "F121": -0.86, "H122": 0.68}, "gap_eV": {"r²SCAN+rVV10": 6.35, "HSE06-D3(BJ)": 7.46}, "dipole_e_Å": 0.06}, {"state": "the path's end", "is": "a minimum", "energy_eV": -0.82, "lengths_Å": {"Si71–F121": 1.58, "O111–H122": 0.97, "F121–H122": 3.73, "Si71–O111": 4.0}, "stiff_vibrations_per_cm": [1639, 3631, 3772], "bonded_neighbours_Å": {"Si71": "F121 1.58, O77 1.60, O56 1.61, O65 1.62", "O111": "H122 0.97, H116 0.97", "F121": "Si71 1.58", "H122": "O111 0.97"}, "bader_charges_e": {"Si71": 3.27, "O111": -1.3, "F121": -0.84, "H122": 0.65}, "gap_eV": {"r²SCAN+rVV10": 6.34, "HSE06-D3(BJ)": 7.48}, "dipole_e_Å": -0.22}, {"state": "the surface after the step", "is": "a minimum", "lengths_Å": {"Si71–F121": 1.58}, "bonded_neighbours_Å": {"Si71": "F121 1.58, O77 1.61, O56 1.61, O65 1.61", "F121": "Si71 1.58"}, "bader_charges_e": {"Si71": 3.26, "F121": -0.84}, "gap_eV": {"r²SCAN+rVV10": 6.31, "HSE06-D3(BJ)": 7.42}, "band_edges_from_the_vacuum_eV": {"r²SCAN+rVV10": {"highest_filled": -8.35, "lowest_empty": -2.05}, "HSE06-D3(BJ)": {"highest_filled": -9.28, "lowest_empty": -1.86}}, "dipole_e_Å": -0.24}, {"state": "the leaving gas", "is": "a molecule of H₂O", "lengths_Å": {"O111–H122": 0.96}, "stiff_vibrations_per_cm": [1637, 3786, 3890], "bonded_neighbours_Å": {"O111": "H122 0.96, H116 0.96", "H122": "O111 0.96"}, "bader_charges_e": {"O111": -1.25, "H122": 0.62}, "homo_lumo_gap_eV": {"r²SCAN+rVV10": 7.19, "HSE06-D3(BJ)": 7.96}}]}, "structures": {"about": "Positions in Å of the reacting groups and the atoms that hold them, with the vacuum along +z. The minima and saddles are r²SCAN+rVV10's. The slab is periodic in its plane, so two bonded atoms may be printed a cell apart.", "the path's start": "O56 4.60 10.99 12.44; O65 2.65 9.33 13.26; Si71 4.08 9.99 13.60; O77 5.17 8.83 13.81; O111 4.08 10.79 15.04; H116 3.69 11.69 15.04; F121 3.58 8.55 16.34; H122 3.74 9.44 16.09", "saddle 1": "O56 4.63 10.98 12.51; O65 2.69 9.38 13.08; Si71 4.11 9.90 13.64; O77 5.34 8.85 13.65; O111 4.17 11.02 14.97; H116 3.71 11.94 14.88; F121 3.54 8.95 15.41; H122 3.78 10.27 15.62", "saddle 2": "O56 4.66 10.96 12.57; O65 2.73 9.40 12.92; Si71 4.09 9.89 13.74; O77 5.29 8.80 13.77; O111 4.68 11.27 14.97; H116 4.16 12.14 14.81; F121 3.37 9.42 15.19; H122 4.38 10.94 15.83", "the path's end": "O56 4.65 10.95 12.51; O65 2.63 9.31 13.21; Si71 4.06 9.94 13.62; O77 5.09 8.74 13.91; O111 5.77 12.58 16.11; H116 4.86 12.65 15.76; F121 3.89 10.72 14.98; H122 6.07 13.49 16.24"}, "run_times": ["search for the step's paths with the learned potential PET-MAD and D3(BJ) (122 atoms): 1,958 s on 16 vCPUs (AMD EPYC).", "starts for a second search with the learned potential PET-MAD and D3(BJ) (122 atoms): 256 s on 8 vCPUs (Intel Xeon).", "searches for saddles and their ends with a learned potential, and not DFT (122 atoms): 28 s on one shared H100.", "single points on a second search's paths with the learned potential PET-MAD and D3(BJ) (122 atoms): 194 s on 4 vCPUs (AMD EPYC).", "search for the lowest product with the learned potential PET-MAD and D3(BJ) (122 atoms): 496 s on 16 vCPUs (AMD EPYC).", "first guesses at the step's saddles with the learned potential PET-MAD and D3(BJ) (122 atoms): 558 s on 16 vCPUs (AMD EPYC).", "relaxations with a learned potential, and not DFT (119 atoms): 20 s on one shared H100.", "checks of the proposed structures with the learned potential PET-MAD and D3(BJ) (122 atoms): 37 s on 8 vCPUs (Intel Xeon).", "single points of a molecule or a capped cluster in HSE06-D3(BJ), ωB97M-V, r²SCAN+rVV10, in a triple-zeta basis, in PySCF, 8 runs (2 to 11 atoms): 10 to 73 s each on 8 vCPUs (AMD EPYC).", "CCSD(T) of a molecule or a capped cluster in a triple-zeta basis, with MP2 in a quadruple-zeta one, in PySCF, 8 runs (2 to 11 atoms): 6 to 135 s each on 8 vCPUs (AMD EPYC, Intel Xeon)."]}